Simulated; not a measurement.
{"material": "amorphous B₀.₅La₀.₅O₀.₉₁N₀.₃₉ on GaN", "family": "amorphous insulators on GaN and silicon carbide", "design": {"channel": "GaN", "host": "B", "guest": "La", "share": 0.5, "nitrogen": 0.3}, "what": "one cell of amorphous B₀.₅La₀.₅O₀.₉₁N₀.₃₉", "formula": "La23B23N18O42", "method": "Quenched from the melt with the learned potential PET-MAD, which also gave the vibrations, and relaxed with its cell in r²SCAN (our DFT code). The gap with vibrations is from one snapshot, so its difference from the gap at rest is noisy. A gap is at Γ. It passes over one filled level for every 20 anions, and up to as many empty ones that are spread over fewer than ten atoms. The optical permittivity is from r²SCAN in VASP.", "check_against_measurements": {"summary": "Barriers for holes were compared with 18 photoemission values from three groups, mostly of simple oxides on GaN. A change of insulator within one group's values was 0.63 eV off, against 1.03 eV for predicting no change, but among the metal oxides alone it was hardly better than predicting no change. Barriers for electrons failed the same check (1.6 eV off, no better than no change), and oxynitrides, the interface's own dipole and the other properties are unchecked.", "properties": {"barrier for holes": {"bar": "missed, with an error in a change of 0.63 eV, where 0.5 was allowed and predicting no change gives 1.03", "least_change_taken_as_resolved": "0.65 eV"}}, "failed": {"barrier for electrons": "an error in a change of 1.63 eV, against a bar of 0.50 and 1.60 for predicting no change"}}, "known_limit": "Against 12 measured cases on GaN and SiC, ten of this method's conduction edges were within about 0.8 eV, as often high as low. MgO's was about 3 eV too low, and that of an oxide of Al and Ti 1.5 eV too high. So a change in the barrier for electrons between insulators was no better than predicting none.", "caveats": ["By our own rule, a cell is partly crystallised if its cations' strongest Bragg peak is over half a perfect crystal's. Glassy ones have 0.15 to 0.4 of it, and some lie between.", "The hybrid's gaps of these glasses can miss those of real films by about 2 eV either way. Silica's is 9.9 eV against a measured 8.9 (Afanas'ev and Stesmans, 2000), and MgO's barriers on GaN are 2.3 eV for holes and 0.1 for electrons, against a measured 1.2 and 2.8 (Supardan and colleagues, 2019)."], "quench_ps": 13.8, "partly_crystallised": false, "density_g_cm3": 4.96, "optical_permittivity_zz": 3.917, "gap_ev": {"r2scan": 3.535, "hse06": 4.398, "dielectric_dependent_pbe0": 5.177, "dielectric_dependent_pbe0_with_vibrations": 4.669}, "cations": {"B": {"anions_around": 2.826, "median_bond_angstrom": 1.403}, "La": {"anions_around": 7.348, "median_bond_angstrom": 2.544}}, "largest_force_left_ev_angstrom": 0.036, "structure_from_learned_potential": {"lattice_angstrom": [[11.528, 0.0, 0.0], [0.0, 11.528, 0.0], [0.0, 0.0, 11.528]], "sites_fractional": [["O", 0.4953, 0.0205, 0.986], ["B", 0.4785, 0.2399, 0.1969], ["La", 0.9863, 0.7391, 0.4894], ["La", 0.1146, 0.6989, 0.897], ["B", 0.1026, 0.5451, 0.2808], ["B", 0.7818, 0.5568, 0.5599], ["O", 0.591, 0.6419, 0.1444], ["O", 0.203, 0.4973, 0.5924], ["O", 0.4174, 0.0872, 0.6404], ["N", 0.4743, 0.2766, 0.0702], ["O", 0.0015, 0.479, 0.6421], ["O", 0.0644, 0.2517, 0.712], ["La", 0.6095, 0.0716, 0.688], ["La", 0.3156, 0.4468, 0.4157], ["N", 0.3153, 0.6772, 0.994], ["La", 0.7812, 0.9998, 0.3359], ["B", 0.5144, 0.3446, 0.5245], ["La", 0.5643, 0.8418, 0.0907], ["B", 0.5264, 0.8128, 0.7969], ["B", 0.893, 0.5062, 0.2885], ["O", 0.5857, 0.5995, 0.687], ["O", 0.801, 0.4849, 0.7967], ["O", 0.3646, 0.8184, 0.1526], ["N", 0.5934, 0.2468, 0.5305], ["N", 0.9885, 0.5541, 0.2129], ["B", 0.9696, 0.8268, 0.7219], ["B", 0.2739, 0.2088, 0.2132], ["N", 0.7979, 0.6689, 0.5749], ["O", 0.1678, 0.7774, 0.1058], ["La", 0.6219, 0.3937, 0.7392], ["N", 0.7912, 0.3337, 0.1296], ["O", 0.7809, 0.2035, 0.4269], ["La", 0.4453, 0.1013, 0.4251], ["O", 0.5474, 0.7385, 0.3175], ["O", 0.2357, 0.266, 0.4879], ["B", 0.2838, 0.7591, 0.086], ["N", 0.1796, 0.1667, 0.1668], ["B", 0.3705, 0.7328, 0.8968], ["La", 0.9677, 0.3895, 0.8411], ["N", 0.6478, 0.0449, 0.4863], ["O", 0.4168, 0.8987, 0.4601], ["La", 0.1029, 0.9763, 0.117], ["N", 0.4949, 0.7592, 0.8964], ["La", 0.975, 0.0748, 0.7577], ["B", 0.3876, 0.0033, 0.9666], ["O", 0.0397, 0.4314, 0.0393], ["O", 0.1337, 0.6315, 0.3553], ["O", 0.9367, 0.8709, 0.0438], ["N", 0.5833, 0.199, 0.2454], ["B", 0.1532, 0.9641, 0.4475], ["La", 0.6889, 0.3649, 0.3322], ["O", 0.9153, 0.4099, 0.3536], ["O", 0.1415, 0.5182, 0.7892], ["O", 0.3055, 0.7502, 0.7959], ["O", 0.3932, 0.6534, 0.5153], ["O", 0.7596, 0.7926, 0.9749], ["La", 0.7462, 0.6678, 0.797], ["B", 0.5237, 0.6477, 0.2447], ["O", 0.7878, 0.5571, 0.2883], ["B", 0.1146, 0.501, 0.6702], ["La", 0.3211, 0.7557, 0.3539], ["O", 0.952, 0.0944, 0.243], ["O", 0.4265, 0.5796, 0.2557], ["O", 0.0862, 0.0552, 0.9312], ["B", 0.1675, 0.1719, 0.4621], ["N", 0.2109, 0.0592, 0.4966], ["O", 0.6972, 0.9689, 0.1589], ["O", 0.0744, 0.9781, 0.3542], ["O", 0.1974, 0.0374, 0.7619], ["O", 0.9481, 0.9026, 0.6305], ["O", 0.3448, 0.2274, 0.8934], ["B", 0.7363, 0.4075, 0.0619], ["La", 0.6766, 0.1565, 0.0637], ["B", 0.8704, 0.84, 0.9488], ["La", 0.9326, 0.3076, 0.5453], ["O", 0.0516, 0.7412, 0.7018], ["N", 0.4347, 0.3733, 0.6152], ["O", 0.1724, 0.851, 0.4803], ["La", 0.3137, 0.9103, 0.6381], ["N", 0.8084, 0.2014, 0.6995], ["N", 0.5557, 0.8636, 0.7003], ["O", 0.1638, 0.4456, 0.2687], ["O", 0.4634, 0.4615, 0.8562], ["N", 0.2786, 0.9762, 0.9521], ["B", 0.1895, 0.027, 0.88], ["B", 0.0267, 0.0907, 0.3371], ["B", 0.6772, 0.1672, 0.482], ["La", 0.0204, 0.2996, 0.2021], ["N", 0.9136, 0.8359, 0.8328], ["O", 0.5162, 0.4147, 0.4236], ["O", 0.8607, 0.1939, 0.9072], ["O", 0.9513, 0.6133, 0.0102], ["N", 0.0551, 0.1867, 0.4064], ["O", 0.6728, 0.4713, 0.997], ["B", 0.4062, 0.2502, 0.9807], ["B", 0.9939, 0.5303, 0.0831], ["N", 0.3709, 0.2483, 0.2651], ["O", 0.7593, 0.4487, 0.5432], ["B", 0.7786, 0.2037, 0.8193], ["La", 0.3727, 0.5591, 0.7027], ["La", 0.4652, 0.5076, 0.0395], ["La", 0.8372, 0.7207, 0.1678], ["La", 0.5788, 0.7349, 0.5258], ["La", 0.2798, 0.2352, 0.689], ["O", 0.8712, 0.8168, 0.3385], ["O", 0.6591, 0.2071, 0.854]]}, "structure_after_r2scan": {"lattice_angstrom": [[11.374, 0.15, -0.487], [0.15, 11.392, 0.307], [-0.487, 0.307, 11.316]], "sites_fractional": [["O", 0.5546, 0.0483, 0.9684], ["B", 0.5047, 0.1981, 0.1708], ["La", 0.974, 0.7225, 0.5078], ["La", 0.0995, 0.6874, 0.8983], ["B", 0.0907, 0.5518, 0.2834], ["B", 0.7624, 0.5591, 0.5424], ["O", 0.574, 0.6907, 0.1524], ["O", 0.2294, 0.4637, 0.606], ["O", 0.4339, 0.0856, 0.6537], ["N", 0.4952, 0.3004, 0.083], ["O", 0.0215, 0.5112, 0.5927], ["O", 0.0961, 0.2691, 0.6976], ["La", 0.6307, 0.0399, 0.7272], ["La", 0.3297, 0.4554, 0.423], ["N", 0.307, 0.7082, 0.0243], ["La", 0.7825, 0.9893, 0.3602], ["B", 0.5253, 0.3149, 0.5323], ["La", 0.4879, 0.8959, 0.111], ["B", 0.5166, 0.7751, 0.8141], ["B", 0.8727, 0.5063, 0.2673], ["O", 0.5968, 0.5788, 0.7089], ["O", 0.84, 0.4748, 0.7982], ["O", 0.2795, 0.8589, 0.1718], ["N", 0.6175, 0.2287, 0.5668], ["N", 0.973, 0.5578, 0.2088], ["B", 0.9034, 0.8571, 0.7186], ["B", 0.2851, 0.1485, 0.1562], ["N", 0.7702, 0.6718, 0.556], ["O", 0.1145, 0.7611, 0.0957], ["La", 0.6705, 0.3725, 0.7259], ["N", 0.8072, 0.3334, 0.1016], ["O", 0.7896, 0.189, 0.4515], ["La", 0.4561, 0.1029, 0.4276], ["O", 0.499, 0.7618, 0.3213], ["O", 0.2672, 0.2464, 0.4684], ["B", 0.2341, 0.7745, 0.0968], ["N", 0.1704, 0.1627, 0.1266], ["B", 0.3498, 0.73, 0.9109], ["La", 0.0029, 0.371, 0.8467], ["N", 0.6588, 0.0256, 0.5151], ["O", 0.4019, 0.9065, 0.4738], ["La", 0.0676, 0.9784, 0.1045], ["N", 0.4759, 0.705, 0.9], ["La", 0.0125, 0.0708, 0.7405], ["B", 0.438, 0.0786, 0.9361], ["O", 0.0503, 0.4924, 0.0237], ["O", 0.1213, 0.634, 0.3629], ["O", 0.8765, 0.9353, 0.0243], ["N", 0.615, 0.1674, 0.2399], ["B", 0.1275, 0.9678, 0.4726], ["La", 0.6808, 0.3451, 0.3119], ["O", 0.8999, 0.4061, 0.3389], ["O", 0.1421, 0.5223, 0.7765], ["O", 0.2774, 0.7487, 0.8054], ["O", 0.3883, 0.648, 0.5207], ["O", 0.7245, 0.8167, 0.9485], ["La", 0.7612, 0.6577, 0.8141], ["B", 0.5146, 0.6683, 0.2527], ["O", 0.7603, 0.5474, 0.2489], ["B", 0.1295, 0.4987, 0.6564], ["La", 0.286, 0.7734, 0.3723], ["O", 0.9321, 0.111, 0.233], ["O", 0.461, 0.5625, 0.2687], ["O", 0.1348, 0.9491, 0.9187], ["B", 0.1729, 0.1726, 0.4597], ["N", 0.1827, 0.0615, 0.5285], ["O", 0.6854, 0.9283, 0.1863], ["O", 0.0532, 0.9866, 0.3649], ["O", 0.2213, 0.0645, 0.7783], ["O", 0.9318, 0.9144, 0.614], ["O", 0.4081, 0.1985, 0.9044], ["B", 0.743, 0.4163, 0.0394], ["La", 0.7346, 0.1231, 0.0708], ["B", 0.8164, 0.8885, 0.9259], ["La", 0.946, 0.3199, 0.5356], ["O", 0.9509, 0.742, 0.7416], ["N", 0.4626, 0.3784, 0.6132], ["O", 0.1531, 0.8516, 0.5093], ["La", 0.3211, 0.9223, 0.6613], ["N", 0.8574, 0.2308, 0.717], ["N", 0.5405, 0.8415, 0.7214], ["O", 0.1637, 0.4564, 0.2728], ["O", 0.4215, 0.4035, 0.8913], ["N", 0.3544, 0.9887, 0.9419], ["B", 0.238, 0.0018, 0.8875], ["B", 0.0154, 0.1041, 0.3301], ["B", 0.6934, 0.1484, 0.5116], ["La", 0.0279, 0.3166, 0.1884], ["N", 0.8434, 0.917, 0.8043], ["O", 0.4947, 0.3307, 0.4069], ["O", 0.9275, 0.1692, 0.9211], ["O", 0.905, 0.6448, 0.0067], ["N", 0.0645, 0.2023, 0.3849], ["O", 0.6757, 0.4969, 0.9812], ["B", 0.4436, 0.3005, 0.9641], ["B", 0.9743, 0.5651, 0.0767], ["N", 0.4005, 0.1257, 0.1942], ["O", 0.7528, 0.4478, 0.5289], ["B", 0.8337, 0.1949, 0.8342], ["La", 0.3973, 0.5533, 0.7162], ["La", 0.4779, 0.5296, 0.0558], ["La", 0.7896, 0.7461, 0.159], ["La", 0.5674, 0.7546, 0.531], ["La", 0.3049, 0.2458, 0.6919], ["O", 0.8688, 0.8047, 0.3438], ["O", 0.7162, 0.1912, 0.8641]]}, "run_times": ["r²SCAN and HSE06 on the channel's crystal in our DFT code (4 atoms): 11 s on 16 vCPUs (Intel Xeon).", "melt, quench and vibrations of the glass with PET-MAD, 6 runs (106 atoms): 2,447 to 2,637 s each on 4 vCPUs (AMD EPYC).", "r²SCAN relaxation of the glass in our DFT code, 6 runs (106 atoms): 281 to 1,489 s each on 16 vCPUs (AMD EPYC, Intel Xeon).", "levels of the glass in our DFT code, once with HSE06 and twice with dielectric-dependent PBE0, 6 runs (106 atoms): 204 to 820 s each on 16 vCPUs (AMD EPYC, Intel Xeon).", "melt and quench of the insulator on the channel with PET-MAD, 10 runs (291 atoms): 855 to 1,903 s each on 16 vCPUs (AMD EPYC, Intel Xeon).", "r²SCAN relaxation of the stack in our DFT code, 10 runs (381 atoms): 616 to 1,017 s each on 16 vCPUs (AMD EPYC, Intel Xeon)."]}